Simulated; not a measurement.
{"formula": "ScAl3N4", "space_group": "Cm", "property": "thermal expansion", "method": {"name": "the quasi-harmonic approximation to first order (Grüneisen's relation), by finite displacements in r²SCAN", "program": "The DFT code for the forces and stresses, with our own scripts for the phonons and their sums", "known_error": "In our test of r²SCAN on 31 insulators without moments, mostly simple and all bonded in three dimensions, the mean coefficient near 300 K was typically 9% from the measured one, and nine in ten were within 20%, while the seven whose axes were compared, all uniaxial, were typically 1 × 10⁻⁶/K off along an axis and 4 at worst, which a crystal that expands more may exceed."}, "notes": ["The phonons are frozen waves at 7 special wavevectors, in supercells of up to 32 atoms, with the crystal pulled and pushed by up to 0.8%.", "The modes and the stiffness are kept as at 0 K, so above 300 K a real crystal's coefficient usually rises further than these do.", "The full quasi-harmonic approximation, which lets the crystal soften as it swells and here, as a simplification, takes each frequency as a straight line in the strain, tends to overshoot in insulators.", "The listed modes are at the volume of 0 K, and their Grüneisen parameters are for pressure from all sides. A single mode's is less sure than a group's, above all at a low frequency.", "Left out are defects, melting and other changes of phase, and any anharmonicity beyond the modes' shift with strain.", "A mean coefficient is over the directions, and at one temperature unless a range is named. The bulk moduli are Reuss's bound. Those at 0 and 300 K are the static lattice's at those temperatures' volumes, so they have only the softening that comes from swelling. The modes are grouped by frequency, and their Grüneisen parameters are weighted by heat capacity. Those, the thermal pressures and any compliances are at the volume of 0 K with zero-point motion, and the mean coefficient is the thermal pressure over three times the modulus there.", "Wavevectors q are in the reciprocal axes of the conventional cell.", "The remaining notes are on the crystal's structure and ground state.", "The gap in r²SCAN is typically 20 to 30% too narrow, by our tests."], "caution": "Some of these results are doubtful; see the notes after them.", "values": {"mean_linear_expansion_at_300_K_1e-6_per_K": 3.3, "expansion_by_axis_at_300_K_1e-6_per_K": {"a": 2.3, "b": 3.8, "c": 3.9}, "principal_expansions_at_300_K_1e-6_per_K": [2.1, 3.8, 4.0], "mean_linear_expansion_by_temperature_1e-6_per_K": {"100 K": null, "200 K": 1.8, "300 K": 3.3, "400 K": 4.3, "500 K": 4.8, "700 K": 5.4, "1000 K": 5.7, "1300 K": 5.9}, "mean_linear_expansion_from_300_to_1000_K_1e-6_per_K": 5.1, "fully_quasi_harmonic_expansion_at_300_K_1e-6_per_K": 3.3, "mean_gruneisen_parameter_at_300_K": 0.77, "mean_frequency_by_third_of_the_modes_cm-1": {"lowest": 250, "middle": 509, "highest": 681}, "gruneisen_parameter_by_third_of_the_modes": {"lowest": 0.1, "middle": 1.2, "highest": 1.3}, "part_of_mean_expansion_by_third_of_the_modes_1e-6_per_K": {"lowest": 0.3, "middle": 1.7, "highest": 1.3}, "thermal_pressure_at_300_K_MPa_per_K": 1.8, "zero_point_swelling_percent_of_volume": 0.77, "volume_at_300_K_Å3_per_atom": 11.44, "density_at_300_K_g_per_cm3": 3.3, "static_bulk_modulus_GPa": 186, "bulk_modulus_at_0_K_GPa": 181, "bulk_modulus_at_300_K_GPa": 181, "heat_capacity_at_constant_pressure_at_300_K_J_per_K_mol_atoms": 16.2, "specific_heat_at_300_K_J_per_g_K": 0.714, "calculated_wavevectors": [{"at": "q = (0, 0, 1/4)", "percent_of_zone": 12.5, "modes_as_cm-1_and_gruneisen_parameter": [[80, -1.0], [81, -0.9], [166, 1.1], [204, -0.41], [204, -0.16], [260, 0.44], [262, 0.21], [295, 0.26], [295, 0.33], [448, 1.27], [459, 1.14], [493, 1.07], [567, 1.75], [569, 1.38], [593, 1.32], [595, 1.72], [603, 1.33], [620, 1.52], [627, 1.43], [637, 1.66], [697, 0.97], [709, 1.23], [761, 1.09], [842, 1.06]]}, {"at": "q = (1, 0, −1/4)", "percent_of_zone": 12.5, "modes_as_cm-1_and_gruneisen_parameter": [[138, -0.1], [155, 0.2], [186, -0.28], [220, 0.3], [222, 0.14], [236, 0.58], [263, 0.9], [315, 0.31], [349, 0.93], [392, 0.9], [417, 0.93], [475, 1.16], [553, 1.46], [566, 1.75], [592, 1.49], [596, 1.73], [611, 1.27], [619, 1.52], [638, 1.66], [650, 1.35], [668, 1.24], [751, 0.99], [769, 1.01], [819, 1.1]]}, {"at": "q = (1/4, 1/4, 1/4)", "percent_of_zone": 12.5, "modes_as_cm-1_and_gruneisen_parameter": [[152, -0.7], [169, -0.1], [221, -0.11], [264, 0.38], [275, 0.31], [314, 0.52], [327, 0.63], [339, 0.71], [378, 0.75], [428, 1.07], [443, 1.12], [485, 1.09], [555, 1.68], [567, 1.65], [579, 1.33], [589, 1.52], [615, 1.42], [621, 1.37], [637, 1.39], [660, 1.55], [680, 1.26], [717, 1.1], [743, 1.16], [801, 1.05]]}, {"at": "q = (1/4, 1/4, −1/4)", "percent_of_zone": 12.5, "modes_as_cm-1_and_gruneisen_parameter": [[140, -0.5], [153, 0.0], [203, -0.42], [235, -0.39], [272, 0.59], [289, 0.36], [324, 0.64], [359, 0.7], [374, 0.72], [453, 1.15], [469, 1.17], [490, 1.09], [547, 1.5], [567, 1.66], [574, 1.33], [581, 1.6], [618, 1.46], [623, 1.37], [648, 1.39], [654, 1.37], [676, 1.33], [700, 1.17], [736, 1.14], [814, 1.09]]}, {"at": "q = (3/4, 1/4, −1/4)", "percent_of_zone": 12.5, "modes_as_cm-1_and_gruneisen_parameter": [[148, -0.8], [166, -0.2], [222, -0.23], [268, 0.43], [273, 0.38], [317, 0.38], [327, 0.9], [344, 0.74], [378, 0.71], [431, 1.09], [442, 1.05], [479, 1.16], [548, 1.59], [573, 1.68], [582, 1.43], [591, 1.31], [615, 1.38], [620, 1.46], [632, 1.49], [660, 1.46], [673, 1.33], [716, 1.07], [743, 1.13], [807, 1.1]]}, {"at": "q = (3/4, 1/4, 1/4)", "percent_of_zone": 12.5, "modes_as_cm-1_and_gruneisen_parameter": [[196, -0.04], [207, 0.04], [242, 0.3], [249, 0.43], [272, 0.47], [284, 0.18], [353, 0.74], [375, 0.92], [386, 0.92], [402, 0.92], [414, 1.0], [459, 1.04], [552, 1.57], [570, 1.69], [593, 1.49], [600, 1.35], [609, 1.35], [619, 1.49], [641, 1.41], [647, 1.36], [668, 1.52], [745, 1.08], [760, 1.06], [778, 1.1]]}, {"at": "q = (1/2, 1/2, −1/4)", "percent_of_zone": 25.0, "modes_as_cm-1_and_gruneisen_parameter": [[185, -0.66], [220, -0.07], [260, -0.01], [277, 0.25], [288, 0.0], [327, 0.56], [350, 0.46], [368, 0.62], [445, 0.94], [478, 1.15], [498, 1.12], [503, 1.28], [548, 1.74], [564, 1.56], [584, 1.44], [588, 1.48], [601, 1.35], [622, 1.46], [644, 1.32], [658, 1.39], [668, 1.24], [698, 1.3], [724, 1.2], [741, 1.04]]}]}, "structure": {"cell": {"a": 11.564, "b": 3.205, "c": 5.596, "beta": 118.94}, "sites": [["Sc", "2a", 0, 0, 0], ["Al", "2a", 0.2402, 0, 0.8994], ["Al", "2a", 0.4946, 0, 0.4882], ["Al", "2a", 0.7479, 0, 0.4151], ["N", "2a", 0.052, 0, 0.6956], ["N", "2a", 0.3007, 0, 0.2941], ["N", "2a", 0.5628, 0, 0.2479], ["N", "2a", 0.7946, 0, 0.7943]], "relaxed_in": "r²SCAN", "starting_structure": "an ordered model of a disordered alloy, made by putting other elements into a structure from the Materials Project or the Crystallography Open Database and relaxing it with the learned potential PET-OMat"}, "ground_state": {"method": "r²SCAN", "program": "dft", "energy_above_hull_meV_per_atom": 157, "magnetic_order": "none"}, "notes_on_the_results": {"notes": ["As a check, a set that samples the zone more coarsely (5 special wavevectors, in supercells of up to 32 atoms) gives a mean coefficient of 3.2 × 10⁻⁶/K and a mean Grüneisen parameter of 0.74. In one direction the two sets' coefficients differ by up to 0.7 × 10⁻⁶/K. Both sets were chosen by the learned potentials PET-OMAD and PET-MAD, which give 3.6 and 3.6 × 10⁻⁶/K for the mean coefficient, on structures that the potentials relaxed and DFT didn't.", "At 100 K these wavevectors give a mean coefficient of 0.1 × 10⁻⁶/K, which may be far off and isn't counted as a result, since they stand poorly for the lowest modes.", "In the coarser set of wavevectors, the Grüneisen parameters of the groups of modes differ by up to 0.05, and their mean frequencies by up to 1%.", "Modes with a negative Grüneisen parameter cancel 7% of what the rest adds to the mean coefficient. In the coarser set that share is 10%.", "In so low a symmetry the expansion's principal directions needn't be the cell's axes. That of the lowest coefficient lies at 17° to a, 90° to b and 78° to c, and that of the highest at 73° to a, 90° to b and 12° to c. At the rate that holds at 300 K, β changes by +0.01° for each 1000 K.", "In DFT the crystal has no imaginary mode at the wavevectors that were calculated for these numbers, near the volume that zero-point motion gives it. It is stable throughout the zone in the learned potentials PET-OMAD, PET-MAD and PET-OMat, on structures that the potentials relaxed and DFT didn't.", "A separate calculation of its harmonic spectrum, by frozen waves, found no imaginary mode at its own wavevectors."]}, "run_times": {"this_property": ["The learned potential PET-OMAD, relaxation, and quasi-harmonic phonons in supercells (8-atom unit cell): 2.4 min on 4 vCPUs (Intel Xeon).", "The learned potential PET-MAD, relaxation, and quasi-harmonic phonons in supercells (8-atom unit cell): 4.7 min on 4 vCPUs (AMD EPYC).", "The learned potential PET-OMat, relaxation, and quasi-harmonic phonons in supercells (8-atom unit cell): 3.2 min on 4 vCPUs (AMD EPYC).", "r²SCAN single point, 1796 runs: from 7 s (8 atoms, 240 k-points) to 40 s (32 atoms, 24 k-points) on 4 vCPUs (AMD EPYC), summing to 11 h.", "r²SCAN single point, 320 runs (32 atoms): from 8 s (28 k-points) to 16 s (30 k-points) on 16 vCPUs (AMD EPYC), summing to 57 min.", "Together these used 58 vCPU-hours."]}}